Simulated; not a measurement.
{"material": "amorphous Al₅₂B₄₈ oxynitride with 24% N", "nominal_atomic_percent": {"Al": 22.23, "B": 20.52, "N": 13.74, "O": 43.51}, "how_its_cells_were_made": "The learned potential PET-MAD-S 1.6 cooled 6 melts of about 101 atoms (starting temperature 3300 to 3800 K) at 91 to 110 K/ps, with its pressure corrected to DFT's, to 45% of their starting temperature, and then to 300 K in a few ps. VASP, in r²SCAN+rVV10 without spin, then relaxed each glass's atoms and volume at 0 K. Springs kept the hot anions from pairing. So fast a quench leaves more disorder than a real glass has, and the composition may really crystallise or unmix.", "caution": "Some of these results are doubtful; see the notes after them.", "cell": "Number 6 of 6. One cell's values scatter about the glass's.", "atoms_in_the_cell": {"Al": 23, "B": 21, "N": 14, "O": 45}, "structure": {"method": "A learned potential's quench, last relaxed in r²SCAN+rVV10 by our DFT code.", "cubic_cell_side_angstrom": 10.4, "positions_angstrom": {"Al": [[2.71, 2.14, 9.01], [2.62, 9.76, 0.41], [2.46, 7.54, 8.36], [1.43, 9.97, 6.97], [5.11, 9.86, 2.21], [1.37, 2.22, 1.56], [2.33, 6.54, 0.33], [0.65, 7.94, 4.69], [3.42, 3.88, 1.24], [9.91, 4.13, 6.03], [8.25, 6.44, 5.08], [0.7, 4.8, 8.77], [5.51, 7.24, 3.87], [6.22, 2.09, 5.49], [6.61, 10.25, 7.11], [8.48, 1.39, 3.01], [10.06, 7.21, 7.35], [8.29, 0.64, 9.55], [5.59, 5.45, 1.45], [6.23, 2.39, 1.3], [5.3, 0.44, 10.09], [4.62, 4.67, 4.62], [4.02, 1.9, 3.39]], "B": [[7.97, 7.54, 2.58], [10.37, 0.4, 4.81], [2.76, 8.46, 2.85], [8.2, 4.18, 1.91], [0.78, 6.93, 2.52], [6.16, 8.07, 0.32], [3.3, 7.1, 5.01], [4.41, 6.36, 7.0], [0.82, 2.27, 7.5], [8.21, 2.36, 7.5], [3.96, 10.35, 8.19], [10.32, 0.58, 0.9], [2.04, 3.84, 3.98], [7.81, 8.28, 8.85], [10.32, 5.13, 1.07], [7.16, 4.46, 6.64], [3.89, 0.43, 5.81], [10.02, 4.96, 3.56], [4.74, 3.88, 7.56], [6.72, 9.98, 4.53], [8.68, 9.42, 1.39]], "N": [[3.25, 10.21, 6.95], [8.28, 3.66, 6.89], [3.42, 9.29, 1.97], [4.51, 6.4, 5.53], [0.9, 6.17, 1.34], [9.58, 4.55, 2.19], [9.39, 10.14, 0.27], [0.59, 9.78, 5.37], [7.35, 7.09, 3.69], [2.53, 3.05, 2.78], [3.47, 0.45, 9.51], [8.55, 8.03, 1.51], [1.37, 8.15, 2.96], [4.97, 1.23, 1.91]], "O": [[5.83, 3.69, 6.61], [0.02, 6.4, 3.57], [5.83, 9.26, 3.71], [1.32, 0.5, 0.85], [1.42, 3.26, 8.29], [10.2, 4.58, 10.22], [5.18, 5.54, 3.2], [6.76, 1.47, 10.21], [7.31, 4.97, 1.33], [6.76, 7.73, 9.55], [7.69, 2.85, 2.29], [5.23, 0.73, 6.03], [8.8, 7.51, 8.44], [0.24, 2.56, 6.35], [0.04, 5.44, 7.25], [10.05, 1.72, 1.68], [7.06, 0.96, 4.27], [7.75, 9.67, 8.47], [5.33, 10.17, 8.35], [8.94, 1.92, 8.55], [9.75, 1.33, 4.21], [8.12, 10.26, 2.33], [9.58, 7.46, 5.69], [1.03, 8.36, 7.71], [5.87, 9.42, 0.6], [2.95, 4.25, 4.87], [7.13, 5.74, 6.26], [3.66, 7.74, 3.8], [5.21, 2.98, 4.28], [4.13, 2.84, 8.14], [2.54, 8.18, 10.03], [5.14, 3.72, 1.0], [5.68, 7.2, 1.23], [3.63, 5.59, 0.96], [2.38, 2.88, 0.22], [2.08, 7.21, 5.53], [1.2, 1.04, 7.99], [4.02, 7.46, 7.67], [9.02, 4.86, 4.63], [7.1, 9.37, 5.68], [4.46, 5.19, 7.76], [1.95, 5.99, 9.05], [0.71, 4.14, 4.22], [3.35, 0.82, 4.62], [7.29, 1.5, 6.91]]}}, "density": {"method": "The volume that VASP's r²SCAN+rVV10 gave after the learned potential's quench.", "known_error": "It was 4% from the measured density (root mean square) in 45 oxide glasses and dense films.", "g_per_cm3": 2.6}, "thermal_conductivity": {"method": "Calculated by the harmonic theory of Allen and Feldman, in r²SCAN+rVV10 without spin, by our plane-wave PAW DFT code. That relaxed the cell's atoms again at its volume, to 0.003 eV/Å, and found its force constants by perturbation theory, at 500 eV and Γ. They were interpolated to 4×4×4 wavevectors, with the long-ranged forces of the Born charges. A mode's diffusivity sums its couplings to the others by the heat flux, and we gave that sum's delta function a Gaussian's standard deviation of 1.8 meV, which is four spacings of the lower half of the modes. The modes have Bose–Einstein statistics, and the structure is frozen at every temperature. Anharmonicity, the long free paths of sound waves, any electrons' heat and a film's interfaces are left out.", "known_error": "It usually reads low, and it failed its check on films. For about 55 bulk oxide glasses at room temperature, it gave a median 0.8 of the measured value, and 0.65 to 1.1 for eight in ten. About a quarter of those were measured as diffusivities, which we multiplied by our own heat capacities. For 19 oxide and nitride films the median was 0.8 too, but that range was 0.5 to 1.6, and it predicted the changes between one laboratory's films no better than assuming none. In–Zn and In–Ga–Zn oxides read 0.45 to 0.75, and no oxide of Hf or Zr could be checked. Other temperatures are nearly unchecked, and the cold values can be much lower still, as Si₃N₄'s was at 100 K.", "at_300_k_w_per_m_k": 1.04, "along_x_y_and_z_at_300_k_w_per_m_k": [0.991, 1.05, 1.08], "by_temperature_w_per_m_k": {"100 K": 0.448, "150 K": 0.667, "200 K": 0.83, "250 K": 0.95, "300 K": 1.04, "400 K": 1.16, "500 K": 1.24, "600 K": 1.28}}, "dielectric_response": {"method": "Perturbation theory in r²SCAN+rVV10 by our DFT code, on a shifted 2×2×2 mesh, with the ions' part from the harmonic modes at Γ. One soft mode can dominate that part in a cell.", "known_error": "These weren't themselves checked against measurements. In 356 oxide cells both constants were a median 2% above those of a method in VASP, whose static constant erred by about 25% against measured oxides. That one was 1.6 to 1.8 times too high for five of nine films with much La or Zr, and only 0.4 to 0.6 of the four highest measured constants, those of Nb₂O₅, SrTa₂O₆, LaLuO₃ and a bismuth borate.", "electronic_dielectric_constant": 2.85, "static_dielectric_constant": 7.95, "mean_born_charges_e": {"Al": 2.78, "B": 2.08, "N": -2.02, "O": -1.77}}, "notes_on_the_results": {"caution": ["In this cell, as last relaxed in r²SCAN+rVV10 by our DFT code, boron has only two neighbours within 2 Å at 2 of 21 sites. The learned potential's fast quench often leaves such atoms, which a real glass needn't have. In r²SCAN+rVV10, cells with them typically have a harmonic mode at 1,800 to 2,100 cm⁻¹, which cells without them lack."]}, "run_times": ["r²SCAN+rVV10 relaxation, perturbation theory with a field and Allen–Feldman sums in our DFT code (103 atoms): 395 s on 16 vCPUs (AMD EPYC)."]}